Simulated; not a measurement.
{"formula": "Sr2FeNbO6", "space_group": "P4/mmm", "property": "magnetocrystalline anisotropy and orbital moments", "method": {"name": "r²SCAN with spin–orbit coupling, in the projected form, by second variation", "program": "dft", "known_error": "On insulators with first-row d³ or high-spin d⁵ ions in our tests, it missed the measured anisotropy by up to 0.35 meV per magnetic atom. On eight of those in the DFT code, second variation missed by up to 0.13 meV, which was half of that crystal's measured value, and gave the wrong sign for one with a tiny anisotropy. r²SCAN has no unique form for spins that can tilt. On 60 random magnets with small cells, in the DFT code but with older PAW data and coarser k-meshes, the spin–orbit part in its multicollinear form, which we trust less, differed from the projected form's by a median of 21%, and had the other sign for 6. In the projected form, second variation came within 10% of self-consistent runs for 56 of the 58 of those that had both."}, "notes": ["The anisotropy is for 0 K, and includes the dipolar energy. We haven't tested the orbital moments against measurements.", "An element's sites are numbered as they come in the structure.", "The remaining notes are on the crystal's structure and ground state.", "The crystal lies 25 meV per atom above another structure of this formula, one from OQMD in space group I4/m.", "In our tests on oxides, the gap in r²SCAN with a U missed measured ones by 0.5 eV on average, and was about as often too wide as too narrow.", "r²SCAN+U can choose the wrong magnetic order, or give one to a crystal that really has none."], "structure": {"cell": {"a": 5.63, "c": 3.992}, "sites": [["Sr", "2e", 0, 0.5, 0.5], ["Fe", "1a", 0, 0, 0], ["Nb", "1c", 0.5, 0.5, 0], ["O", "1b", 0, 0, 0.5], ["O", "1d", 0.5, 0.5, 0.5], ["O", "4j", 0.2547, 0.2547, 0]], "relaxed_in": "r²SCAN+U (U = 2.5 eV on Fe)", "starting_structure": "a calculated one from the Alexandria database"}, "values": {"anisotropy_constant_MJ_per_m3": -0.31, "anisotropy_energy_meV_per_magnetic_atom": -0.25, "easy_plane_at_right_angles_to": "c", "direction_is_clear_of_the_known_error": false, "orbital_moments_μB": {"spins along c": {"Fe": 0.013}, "spins along a": {"Fe": 0.017}}}, "ground_state": {"method": "r²SCAN+U", "program": "dft", "energy_above_hull_meV_per_atom": 25, "magnetic_order": "antiferromagnetic"}, "notes_on_the_results": {"notes": ["In the calculated order, spins are opposed in all of the Fe–Fe pairs at 3.99 Å and in half at 5.63 Å. The real crystal's pattern can be another.", "Spin–orbit coupling is added to the collinear state by second variation. In r²SCAN the spin moments within atomic spheres are Fe ±3.87, O3 ±0.08 μB. This calculation leaves out the U, so its moments and gap differ from the ground state's. Without spin–orbit coupling, and on a rough k-mesh, the gap is about 1.5 eV.", "The spins come out lying in the plane at right angles to c. Along c they cost 0.248 meV per magnetic atom more, so K = −0.314 MJ/m³, to within about 0.003 from the k-points and their smearing. In our tests on insulators semilocal functionals have missed by as much as this K, so which direction is easiest is in some doubt. The order has less symmetry than the crystal, and this is for the domain whose spins are reversed by the shortest step along b and kept by that along a.", "In meV per magnetic atom, the energy along a less that along c is made of −0.183 from spin–orbit coupling in second variation and −0.064 from the dipolar fields between the atoms (without a sample's shape). Half the change in each element's spin–orbit energy is Sr +0.002, Fe −0.129, Nb −0.037, O −0.016. That splits what two elements cause together equally between them, and would add up to the first part if second order were exact.", "Orbital moments are means over a site's atoms, projected on orthogonalised (Löwdin) atomic orbitals, in second variation, and positive where parallel to the atom's spin.", "The dipolar part is summed over the spin density of the run without spin–orbit coupling. It leaves out each atom's field on itself, taking an atom to be all the points that lie nearest to it. With touching spheres as the atoms, it would be −0.068 meV per magnetic atom, in place of −0.064.", "In its projected form, r²SCAN sees the spin density only along the direction that is being tested, so a tilt of the spins away from that direction has no exchange field.", "The finest k-mesh has 288 points, with a smearing of 0.05 eV. The directions are compared by their free energies at that smearing. The PAW data and the cutoff, of 594 eV, are the defaults of the DFT code."]}, "run_times": {"this_property": ["r²SCAN single point (20 atoms, 36 k-points, spin-polarised): 28 s on 4 vCPUs (Intel Xeon).", "NumPy and SciPy, dipolar sum over the spin density: 24 s on 4 vCPUs (Intel Xeon).", "r²SCAN single point with force-theorem magnetic anisotropy, continued from the converged state (20 atoms, 36 k-points, 288-point k-mesh for the non-self-consistent bands, spin-polarised): 3.7 min on 4 vCPUs (Intel Xeon).", "Together these used 18 vCPU-minutes."]}}